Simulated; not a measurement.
{"formula": "NbZn2", "space_group": "P6_3/mmc", "property": "optical response and colour of a metal", "method": {"name": "r²SCAN", "program": "dft", "known_error": "In our tests on 21 metals, its reflectance near 633 nm missed the measured one by 4 percentage points in the median, but by 19 to 28 in copper, TiN and AuAl₂, and in an earlier test by 38 in VN."}, "notes": ["The spectrum is that of independent particles, without local fields or spin–orbit coupling. The free electrons' damping isn't calculated, but taken as 0.1 eV. The transitions between bands are smeared by 0.1 eV, and their lifetimes, which would smooth peaks and dips, are left out.", "A reflectance is a flat surface's at normal incidence, and the colour is that of its mirror reflection in daylight. They and ε are means over polarisations. The film is free-standing and has that mean ε, and the sunlight is AM1.5G. The sphere is far smaller than the wavelength, and a value for a range is a mean over photon energy.", "The lowest plasmon is taken as the first energy at which ε₁ rises through zero with an ε₂ under 2, or under 5 if that zero is sharp. The strongest peak of energy loss can lie far higher. Over 8 eV ε₁ often grazes zero, so the plasmon can be many eV wide, and another zero could have counted. Its energy hasn't been tested against measurement.", "The remaining notes are on the crystal's structure and ground state.", "A crystal with this formula and space group has been made, but this one began from another, predicted structure, and needn't have the same arrangement of atoms."], "structure": {"cell": {"a": 5.034, "c": 8.06}, "sites": [["Nb", "4f", "1/3", "2/3", 0.0689], ["Zn", "2a", 0, 0, 0], ["Zn", "6h", 0.8275, 0.655, 0.25]], "relaxed_in": "r²SCAN", "starting_structure": "a calculated one from the Alexandria database"}, "values": {"unscreened_plasma_energy_of_free_electrons_eV": 2.44, "least_unscreened_plasma_energy_over_polarisations_eV": 2.31, "polarisation_of_plasmon_and_onset": "along c", "lowest_plasmon_eV": 16.74, "interband_onset_eV": null, "reflectance_percent": {"450 nm": 48, "550 nm": 53, "633 nm": 58, "650 nm": 59}, "permittivity_at_633_nm": {"ε1": -3.4, "ε2": 20}, "interband_ε2": {"0.5 eV": 66, "0.75 eV": 46, "1 eV": 45, "1.25 eV": 44, "1.5 eV": 38, "2 eV": 19, "3 eV": 14, "5 eV": 9.1}, "plasmonic_quality_−ε1/ε2_at_633_nm": 0.17, "colour_CIELAB": {"L*": 78, "a*": 0, "b*": 6, "C*": 6}, "sunlight_absorbed_by_an_opaque_piece_percent": 41, "daylight_through_a_10_nm_film_percent": 24, "width_of_hyperbolic_range_eV": 0.0, "absorption_of_a_small_sphere_in_water_um2_per_um3": {"400 to 700 nm": 16, "700 to 1350 nm": 3.5}, "mean_interband_ε2_from_800_to_2500_nm": 46}, "ground_state": {"method": "r²SCAN", "program": "dft", "energy_above_hull_meV_per_atom": 0, "magnetic_order": "none"}, "notes_on_the_results": {"notes": ["The free electrons' plasma energy is 2.44 eV (2.3 across c and 2.7 along c). The plasmon is given for light polarised along c, where the crystal conducts best. That polarisation's ε₁ first rises through zero at 0.21 eV, but with an ε₂ of 155 that is too damped to count as a plasmon. The lowest zero that is sharp, or has little loss, is the plasmon at 16.74 eV.", "Up to 8 eV, the mean ε₂ of the transitions between bands has a local peak of 14 at 6.5 eV. For light polarised along c, the ε₂ of the transitions between bands is already over 1 at 0.3 eV, the lowest energy that is looked at, so no onset is given. A clear window, in which it stays under 1 just above the plasmon, is looked for only where the plasmon lies under 5 eV.", "Between 0.5 and 5 eV, a small sphere of it in water absorbs with its most prominent peak at 4.52 eV, where its cross-section for each volume is 56 μm² per μm³ and ε is −0.70 + 7.0i for the polarisation that absorbs most. The sphere's plasmon needs ε₁ near −3.5 and a small ε₂.", "From 0.59 eV to 1.58 eV, ε₁ is negative for one polarisation and positive for another, and that is the widest of several such stretches. But to count as hyperbolic it has to be larger in size than ε₂ in both, and no such range is 0.05 eV wide. Within that stretch it comes nearest at 0.76 eV, where ε is 28 + 35i across c and −23 + 68i along c."]}, "run_times": {"this_property": ["r²SCAN single point with independent-particle optics (12 atoms, 486 k-points, 151 bands, k·p interpolation between the k-points): 79 s on 4 vCPUs (AMD EPYC)."]}}